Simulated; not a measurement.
{"formula": "SrCuSn4", "space_group": "P2_1/m", "property": "Bader charges", "method": {"name": "r²SCAN, with Bader's analysis of the density", "program": "our DFT code", "known_error": "In our tests on over 100 crystals, our DFT code's and VASP's mean charges of an element differed by 0.01 e in the median, and by about 0.3 e at most, in perchlorates, where our DFT code's match a calculation with all the electrons."}, "notes": ["Sites are numbered by element in the order of the structure's list, and are given only where an element's atoms differ by 0.05 e or more.", "A Bader charge is not an oxidation state: in a salt it's usually smaller, and in an alloy it also counts how the atoms share the space.", "Our own script averages the atoms' charges, and gives any maximum of the density on a bond between two like atoms of a non-metal or metalloid to those atoms.", "Electrons between the atoms, as in an electride, count as an atom's unless the density has a maximum there.", "The values leave out spin–orbit coupling.", "The remaining notes are on the crystal's structure and ground state.", "r²SCAN puts grey tin, the reference for Sn, about 0.1 eV per atom too far below white tin, the metal (against the real difference in Mehl et al., arXiv:2010.07168). So a metal's formation energy can be about 0.1 eV too high for each Sn atom, as our fit to measured intermetallics also finds, with a wide scatter. That changes its energy above the hull only where elemental Sn is a competing phase."], "caution": "The crystal's structure or ground state is in some doubt; see the notes after the results.", "values": {"mean_charges_e": {"Sr": 1.36, "Cu": -0.32, "Sn": -0.26}, "charges_of_unlike_sites_e": {"Sn1": -0.46, "Sn2": -0.22, "Sn3": -0.18}, "mean_basin_volumes_Å3": {"Sr": 20.3, "Cu": 16.3, "Sn": 30.2}}, "structure": {"cell": {"a": 4.361, "b": 6.748, "c": 10.906, "beta": 101.37}, "sites": [["Sr", "2e", 0.3911, 0.25, 0.7836], ["Cu", "2e", 0.696, 0.25, 0.3909], ["Sn", "2a", 0, 0, 0], ["Sn", "2e", 0.5703, 0.25, 0.1407], ["Sn", "4f", 0.1991, 0.0178, 0.3972]], "relaxed_in": "r²SCAN", "starting_structure": "a calculated one from the Alexandria database"}, "ground_state": {"method": "r²SCAN", "program": "our DFT code", "energy_above_hull_meV_per_atom": 84, "magnetic_order": "none"}, "notes_on_the_results": {"notes": ["The remaining notes are on the crystal's structure and ground state.", "The crystal's relaxation moved far from the starting structure.", "The crystal's structure is within 0.1 Å of space group Cmcm."]}, "run_times": {"this_property": ["Our DFT code, r²SCAN single point with Bader charges (12 atoms, 300 k-points): 26 s on 16 vCPUs (AMD EPYC)."]}}